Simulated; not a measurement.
{"material": "amorphous HfZnO₃ on 4H-SiC", "family": "amorphous insulators on GaN and silicon carbide", "design": {"channel": "4H-SiC", "host": "Hf", "guest": "Zn", "share": 0.5, "nitrogen": 0}, "what": "one periodic stack of amorphous HfZnO₃ and 4H-SiC(0001), with two interfaces", "formula": "Hf21Zn21C120H24O75Si120", "method": "Quenched from the melt with the learned potential PET-MAD, and partly relaxed in r²SCAN with the channel's inner planes held. The barriers use this stack's line-up, HSE06 edges for the channel, and dielectric-dependent PBE0 edges for the vibrating glass. The channel is two mirrored halves, whose backs are capped with hydrogen and face each other across a gap.", "check_against_measurements": {"summary": "Barriers for holes were compared with 18 photoemission values from three groups, mostly of simple oxides on GaN. A change of insulator within one group's values was 0.63 eV off, against 1.03 eV for predicting no change, but among the metal oxides alone it was hardly better than predicting no change. Barriers for electrons failed the same check (1.6 eV off, no better than no change), and oxynitrides, the interface's own dipole and the other properties are unchecked.", "properties": {"barrier for holes": {"bar": "missed, with an error in a change of 0.63 eV, where 0.5 was allowed and predicting no change gives 1.03", "least_change_taken_as_resolved": "0.65 eV"}}, "failed": {"barrier for electrons": "an error in a change of 1.63 eV, against a bar of 0.50 and 1.60 for predicting no change"}}, "known_limit": "Against 12 measured cases on GaN and SiC, ten of this method's conduction edges were within about 0.8 eV, as often high as low. MgO's was about 3 eV too low, and that of an oxide of Al and Ti 1.5 eV too high. So a change in the barrier for electrons between insulators was no better than predicting none.", "caveats": ["By our own rule, a cell is partly crystallised if its cations' strongest Bragg peak is over half a perfect crystal's. Glassy ones have 0.15 to 0.4 of it, and some lie between.", "The hybrid's gaps of these glasses can miss those of real films by about 2 eV either way. Silica's is 9.9 eV against a measured 8.9 (Afanas'ev and Stesmans, 2000), and MgO's barriers on GaN are 2.3 eV for holes and 0.1 for electrons, against a measured 1.2 and 2.8 (Supardan and colleagues, 2019)."], "against_photoemission": "This very pair wasn't compared. In the check's Al₂Hf₂O₇ on 4H-SiC, the insulator's conduction edge over the channel's valence edge is 0.24 eV below one group's measured value, and the barrier for holes is 1.01 eV above one group's measured value. In the check's HfO₂ on 4H-SiC, the insulator's conduction edge over the channel's valence edge is 0.23 eV above one group's measured value, and the barrier for holes is 0.57 eV above one group's measured value. This design may miss by another amount.", "quench_ps": 14.4, "partly_crystallised": false, "strongest_bragg_peak_of_the_cations": 0.302, "barriers_ev": {"electrons": -0.006, "holes": 1.878}, "r2scan_gap_at_one_k_point_ev": 2.418, "largest_force_left_ev_angstrom": 0.074, "structure_from_learned_potential": {"lattice_angstrom": [[9.228, 5.328, 0.0], [-9.228, 5.328, 0.0], [0.0, 0.0, 45.948]], "sites_fractional": [["Si", 0.0026, 0.5068, 0.5962], ["Si", 0.1684, 0.84, 0.5965], ["Si", 0.0005, 0.005, 0.5961], ["Si", 0.1664, 0.3403, 0.5979], ["Si", 0.3371, 0.6763, 0.5976], ["Si", 0.3348, 0.1741, 0.5959], ["Si", 0.5027, 0.5071, 0.5966], ["Si", 0.6687, 0.8414, 0.5977], ["Si", 0.5026, 0.0061, 0.596], ["Si", 0.6655, 0.3381, 0.5958], ["Si", 0.8364, 0.6724, 0.5959], ["Si", 0.8365, 0.1719, 0.5959], ["C", 0.1695, 0.6729, 0.5831], ["C", 0.3354, 0.0063, 0.583], ["C", 0.1676, 0.1732, 0.5833], ["C", 0.3345, 0.5065, 0.584], ["C", 0.5027, 0.8393, 0.5829], ["C", 0.5009, 0.3393, 0.5823], ["C", 0.6687, 0.6739, 0.5834], ["C", 0.834, 0.0045, 0.5826], ["C", 0.6688, 0.1722, 0.5829], ["C", 0.8338, 0.5035, 0.5826], ["C", 0.0022, 0.8389, 0.5824], ["C", 0.0019, 0.3389, 0.5828], ["Si", 0.1672, 0.6676, 0.5419], ["Si", 0.3335, 0.0009, 0.5417], ["Si", 0.1667, 0.168, 0.5419], ["Si", 0.3332, 0.5011, 0.5423], ["Si", 0.5004, 0.834, 0.5418], ["Si", 0.5001, 0.3344, 0.5414], ["Si", 0.6668, 0.6681, 0.542], ["Si", 0.8331, 0.0003, 0.5416], ["Si", 0.6671, 0.1676, 0.5416], ["Si", 0.8333, 0.5003, 0.5416], ["Si", 0.0004, 0.8342, 0.5416], ["Si", 0.0006, 0.3342, 0.5418], ["C", 0.1667, 0.5, 0.528], ["C", 0.3333, 0.8333, 0.528], ["C", 0.1667, 1.0, 0.528], ["C", 0.3333, 0.3333, 0.528], ["C", 0.5, 0.6667, 0.528], ["C", 0.5, 0.1667, 0.528], ["C", 0.6667, 0.5, 0.528], ["C", 0.8333, 0.8333, 0.528], ["C", 0.6667, 1.0, 0.528], ["C", 0.8333, 0.3333, 0.528], ["C", 0.0, 0.6667, 0.528], ["C", 0.0, 0.1667, 0.528], ["Si", 0.1667, 0.5, 0.4868], ["Si", 0.3333, 0.8333, 0.4868], ["Si", 0.1667, 1.0, 0.4868], ["Si", 0.3333, 0.3333, 0.4868], ["Si", 0.5, 0.6667, 0.4868], ["Si", 0.5, 0.1667, 0.4868], ["Si", 0.6667, 0.5, 0.4868], ["Si", 0.8333, 0.8333, 0.4868], ["Si", 0.6667, 1.0, 0.4868], ["Si", 0.8333, 0.3333, 0.4868], ["Si", 0.0, 0.6667, 0.4868], ["Si", 0.0, 0.1667, 0.4868], ["C", 0.1667, 0.6667, 0.4731], ["C", 0.3333, 0.0, 0.4731], ["C", 0.1667, 0.1667, 0.4731], ["C", 0.3333, 0.5, 0.4731], ["C", 0.5, 0.8333, 0.4731], ["C", 0.5, 0.3333, 0.4731], ["C", 0.6667, 0.6667, 0.4731], ["C", 0.8333, 0.0, 0.4731], ["C", 0.6667, 0.1667, 0.4731], ["C", 0.8333, 0.5, 0.4731], ["C", 0.0, 0.8333, 0.4731], ["C", 0.0, 0.3333, 0.4731], ["Si", 0.1667, 0.6667, 0.432], ["Si", 0.3333, 0.0, 0.432], ["Si", 0.1667, 0.1667, 0.432], ["Si", 0.3333, 0.5, 0.432], ["Si", 0.5, 0.8333, 0.432], ["Si", 0.5, 0.3333, 0.432], ["Si", 0.6667, 0.6667, 0.432], ["Si", 0.8333, 0.0, 0.432], ["Si", 0.6667, 0.1667, 0.432], ["Si", 0.8333, 0.5, 0.432], ["Si", 0.0, 0.8333, 0.432], ["Si", 0.0, 0.3333, 0.432], ["C", 1.0, 0.5, 0.4184], ["C", 0.1667, 0.8333, 0.4184], ["C", 0.0, 0.0, 0.4184], ["C", 0.1667, 0.3333, 0.4184], ["C", 0.3333, 0.6667, 0.4184], ["C", 0.3333, 0.1667, 0.4184], ["C", 0.5, 0.5, 0.4184], ["C", 0.6667, 0.8333, 0.4184], ["C", 0.5, 1.0, 0.4184], ["C", 0.6667, 0.3333, 0.4184], ["C", 0.8333, 0.6667, 0.4184], ["C", 0.8333, 0.1667, 0.4184], ["Si", 1.0, 0.5, 0.3772], ["Si", 0.1667, 0.8333, 0.3772], ["Si", 0.0, 0.0, 0.3772], ["Si", 0.1667, 0.3333, 0.3772], ["Si", 0.3333, 0.6667, 0.3772], ["Si", 0.3333, 0.1667, 0.3772], ["Si", 0.5, 0.5, 0.3772], ["Si", 0.6667, 0.8333, 0.3772], ["Si", 0.5, 1.0, 0.3772], ["Si", 0.6667, 0.3333, 0.3772], ["Si", 0.8333, 0.6667, 0.3772], ["Si", 0.8333, 0.1667, 0.3772], ["C", 0.1667, 0.6667, 0.3635], ["C", 0.3333, 0.0, 0.3635], ["C", 0.1667, 0.1667, 0.3635], ["C", 0.3333, 0.5, 0.3635], ["C", 0.5, 0.8333, 0.3635], ["C", 0.5, 0.3333, 0.3635], ["C", 0.6667, 0.6667, 0.3635], ["C", 0.8333, 0.0, 0.3635], ["C", 0.6667, 0.1667, 0.3635], ["C", 0.8333, 0.5, 0.3635], ["C", 0.0, 0.8333, 0.3635], ["C", 0.0, 0.3333, 0.3635], ["H", 0.1667, 0.6667, 0.3402], ["H", 0.3333, 0.0, 0.3402], ["H", 0.1667, 0.1667, 0.3402], ["H", 0.3333, 0.5, 0.3402], ["H", 0.5, 0.8333, 0.3402], ["H", 0.5, 0.3333, 0.3402], ["H", 0.6667, 0.6667, 0.3402], ["H", 0.8333, 0.0, 0.3402], ["H", 0.6667, 0.1667, 0.3402], ["H", 0.8333, 0.5, 0.3402], ["H", 0.0, 0.8333, 0.3402], ["H", 0.0, 0.3333, 0.3402], ["Si", 0.9953, 0.4999, 0.9993], ["Si", 0.1628, 0.8355, 0.0016], ["Si", 0.9959, 0.0015, 0.0004], ["Si", 0.1631, 0.3321, 0.0009], ["Si", 0.3302, 0.6666, 0.0009], ["Si", 0.3333, 0.1694, 0.9986], ["Si", 0.4968, 0.5017, 0.0005], ["Si", 0.6635, 0.8343, 0.9977], ["Si", 0.496, 0.9992, 0.9995], ["Si", 0.6653, 0.3357, 0.0009], ["Si", 0.8347, 0.6674, 0.9993], ["Si", 0.8298, 0.1687, 0.9995], ["C", 0.1627, 0.6665, 0.0133], ["C", 0.3315, 0.0028, 0.0133], ["C", 0.1661, 0.1663, 0.0133], ["C", 0.3308, 0.5006, 0.0142], ["C", 0.4982, 0.8334, 0.0132], ["C", 0.4976, 0.3344, 0.0133], ["C", 0.6664, 0.6683, 0.0123], ["C", 0.8291, 0.0012, 0.0129], ["C", 0.6627, 0.1669, 0.0134], ["C", 0.8319, 0.5011, 0.0139], ["C", 0.9964, 0.8347, 0.0145], ["C", 0.997, 0.3347, 0.0134], ["Si", 0.1657, 0.6662, 0.0548], ["Si", 0.3332, 0.001, 0.0546], ["Si", 0.1668, 0.1663, 0.0546], ["Si", 0.3331, 0.5003, 0.0551], ["Si", 0.5003, 0.8335, 0.0545], ["Si", 0.4993, 0.3332, 0.0547], ["Si", 0.667, 0.6674, 0.0541], ["Si", 0.8323, 1.0, 0.0543], ["Si", 0.666, 0.1664, 0.0546], ["Si", 0.8333, 0.5003, 0.0549], ["Si", 0.9991, 0.8335, 0.0551], ["Si", 0.9993, 0.3336, 0.0546], ["C", 0.1667, 0.5, 0.0684], ["C", 0.3333, 0.8333, 0.0684], ["C", 0.1667, 1.0, 0.0684], ["C", 0.3333, 0.3333, 0.0684], ["C", 0.5, 0.6667, 0.0684], ["C", 0.5, 0.1667, 0.0684], ["C", 0.6667, 0.5, 0.0684], ["C", 0.8333, 0.8333, 0.0684], ["C", 0.6667, 1.0, 0.0684], ["C", 0.8333, 0.3333, 0.0684], ["C", 0.0, 0.6667, 0.0684], ["C", 0.0, 0.1667, 0.0684], ["Si", 0.1667, 0.5, 0.1096], ["Si", 0.3333, 0.8333, 0.1096], ["Si", 0.1667, 1.0, 0.1096], ["Si", 0.3333, 0.3333, 0.1096], ["Si", 0.5, 0.6667, 0.1096], ["Si", 0.5, 0.1667, 0.1096], ["Si", 0.6667, 0.5, 0.1096], ["Si", 0.8333, 0.8333, 0.1096], ["Si", 0.6667, 1.0, 0.1096], ["Si", 0.8333, 0.3333, 0.1096], ["Si", 0.0, 0.6667, 0.1096], ["Si", 0.0, 0.1667, 0.1096], ["C", 0.1667, 0.6667, 0.1233], ["C", 0.3333, 0.0, 0.1233], ["C", 0.1667, 0.1667, 0.1233], ["C", 0.3333, 0.5, 0.1233], ["C", 0.5, 0.8333, 0.1233], ["C", 0.5, 0.3333, 0.1233], ["C", 0.6667, 0.6667, 0.1233], ["C", 0.8333, 0.0, 0.1233], ["C", 0.6667, 0.1667, 0.1233], ["C", 0.8333, 0.5, 0.1233], ["C", 0.0, 0.8333, 0.1233], ["C", 0.0, 0.3333, 0.1233], ["Si", 0.1667, 0.6667, 0.1644], ["Si", 0.3333, 0.0, 0.1644], ["Si", 0.1667, 0.1667, 0.1644], ["Si", 0.3333, 0.5, 0.1644], ["Si", 0.5, 0.8333, 0.1644], ["Si", 0.5, 0.3333, 0.1644], ["Si", 0.6667, 0.6667, 0.1644], ["Si", 0.8333, 0.0, 0.1644], ["Si", 0.6667, 0.1667, 0.1644], ["Si", 0.8333, 0.5, 0.1644], ["Si", 0.0, 0.8333, 0.1644], ["Si", 0.0, 0.3333, 0.1644], ["C", 1.0, 0.5, 0.178], ["C", 0.1667, 0.8333, 0.178], ["C", 0.0, 0.0, 0.178], ["C", 0.1667, 0.3333, 0.178], ["C", 0.3333, 0.6667, 0.178], ["C", 0.3333, 0.1667, 0.178], ["C", 0.5, 0.5, 0.178], ["C", 0.6667, 0.8333, 0.178], ["C", 0.5, 1.0, 0.178], ["C", 0.6667, 0.3333, 0.178], ["C", 0.8333, 0.6667, 0.178], ["C", 0.8333, 0.1667, 0.178], ["Si", 1.0, 0.5, 0.2192], ["Si", 0.1667, 0.8333, 0.2192], ["Si", 0.0, 0.0, 0.2192], ["Si", 0.1667, 0.3333, 0.2192], ["Si", 0.3333, 0.6667, 0.2192], ["Si", 0.3333, 0.1667, 0.2192], ["Si", 0.5, 0.5, 0.2192], ["Si", 0.6667, 0.8333, 0.2192], ["Si", 0.5, 1.0, 0.2192], ["Si", 0.6667, 0.3333, 0.2192], ["Si", 0.8333, 0.6667, 0.2192], ["Si", 0.8333, 0.1667, 0.2192], ["C", 0.1667, 0.6667, 0.2329], ["C", 0.3333, 0.0, 0.2329], ["C", 0.1667, 0.1667, 0.2329], ["C", 0.3333, 0.5, 0.2329], ["C", 0.5, 0.8333, 0.2329], ["C", 0.5, 0.3333, 0.2329], ["C", 0.6667, 0.6667, 0.2329], ["C", 0.8333, 0.0, 0.2329], ["C", 0.6667, 0.1667, 0.2329], ["C", 0.8333, 0.5, 0.2329], ["C", 0.0, 0.8333, 0.2329], ["C", 0.0, 0.3333, 0.2329], ["H", 0.1667, 0.6667, 0.2562], ["H", 0.3333, 0.0, 0.2562], ["H", 0.1667, 0.1667, 0.2562], ["H", 0.3333, 0.5, 0.2562], ["H", 0.5, 0.8333, 0.2562], ["H", 0.5, 0.3333, 0.2562], ["H", 0.6667, 0.6667, 0.2562], ["H", 0.8333, 0.0, 0.2562], ["H", 0.6667, 0.1667, 0.2562], ["H", 0.8333, 0.5, 0.2562], ["H", 0.0, 0.8333, 0.2562], ["H", 0.0, 0.3333, 0.2562], ["Hf", 0.2293, 0.9129, 0.7162], ["Zn", 0.677, 0.5194, 0.6522], ["Zn", 0.7192, 0.1959, 0.7073], ["O", 0.2789, 0.0958, 0.6902], ["Hf", 0.4206, 0.8346, 0.9334], ["O", 0.3688, 0.9105, 0.681], ["Zn", 0.5461, 0.1472, 0.7655], ["Hf", 0.5219, 0.6052, 0.8837], ["Hf", 0.9644, 0.3051, 0.7726], ["Zn", 0.7824, 0.9371, 0.7654], ["O", 0.9928, 0.0002, 0.9647], ["O", 0.8993, 0.5879, 0.7365], ["O", 0.168, 0.3444, 0.6337], ["O", 0.1486, 0.3736, 0.8005], ["O", 0.5519, 0.4734, 0.8549], ["O", 0.7032, 0.8049, 0.8861], ["Zn", 0.0657, 0.1161, 0.7251], ["O", 0.5671, 0.9719, 0.9039], ["O", 0.6504, 0.0205, 0.8472], ["O", 0.4837, 0.9863, 0.9642], ["O", 0.1222, 0.4715, 0.9151], ["O", 0.6672, 0.8589, 0.6337], ["O", 0.343, 0.1848, 0.6319], ["O", 0.712, 0.5802, 0.6912], ["Zn", 0.9383, 0.567, 0.828], ["O", 0.5915, 0.2518, 0.801], ["Hf", 0.0608, 0.1851, 0.8318], ["O", 0.25, 0.2419, 0.7435], ["Zn", 0.3335, 0.353, 0.6524], ["O", 0.4349, 0.6567, 0.8485], ["O", 0.3701, 0.3908, 0.9108], ["O", 0.0532, 0.7484, 0.6889], ["O", 0.4828, 0.491, 0.9645], ["Zn", 0.9963, 0.8332, 0.6535], ["Hf", 0.2836, 0.6088, 0.7246], ["O", 0.1547, 0.8365, 0.9661], ["Hf", 0.0156, 0.4294, 0.8778], ["O", 0.7536, 0.5936, 0.7924], ["Zn", 0.0798, 0.3625, 0.6727], ["O", 0.6673, 0.3445, 0.9647], ["O", 0.3468, 0.6999, 0.6332], ["Hf", 0.7598, 0.0175, 0.8815], ["O", 0.8243, 0.3668, 0.8541], ["Hf", 0.8745, 0.7478, 0.7146], ["O", 0.8845, 0.1713, 0.8103], ["O", 0.6625, 0.8328, 0.9619], ["O", 0.4471, 0.4526, 0.7999], ["Hf", 0.7088, 0.4459, 0.8763], ["O", 0.5755, 0.4175, 0.7479], ["O", 0.8549, 0.2188, 0.9005], ["Hf", 0.2811, 0.4808, 0.9368], ["Hf", 0.8173, 0.3209, 0.9362], ["Hf", 0.5952, 0.62, 0.7753], ["O", 0.5317, 0.233, 0.8589], ["Hf", 0.0306, 0.6888, 0.9335], ["O", 0.1243, 0.339, 0.86], ["Zn", 0.8281, 0.3428, 0.6485], ["O", 0.9789, 0.5012, 0.9629], ["O", 0.0053, 0.5093, 0.6319], ["O", 0.9362, 0.0215, 0.8609], ["O", 0.1032, 0.4397, 0.7426], ["O", 0.8992, 0.5063, 0.9072], ["Hf", 0.4195, 0.272, 0.7201], ["O", 0.6843, 0.0205, 0.683], ["Hf", 0.5158, 0.3662, 0.9357], ["Zn", 0.5494, 0.5955, 0.7008], ["O", 0.8528, 0.6728, 0.9636], ["O", 0.9122, 0.4453, 0.7938], ["Zn", 0.2847, 0.3833, 0.7713], ["O", 0.8436, 0.1755, 0.6317], ["Zn", 0.8999, 0.8193, 0.8763], ["O", 0.5048, 0.0114, 0.6319], ["O", 0.2428, 0.1781, 0.825], ["O", 0.8701, 0.8716, 0.6819], ["Zn", 0.2461, 0.5278, 0.8315], ["O", 0.1641, 0.3326, 0.9658], ["O", 0.3399, 0.1752, 0.9613], ["O", 0.0573, 0.9246, 0.7314], ["O", 0.6485, 0.5391, 0.9096], ["O", 0.9254, 0.1151, 0.7535], ["O", 0.0216, 0.1743, 0.6876], ["Zn", 0.8245, 0.8263, 0.9449], ["O", 0.3259, 0.6605, 0.9649], ["Zn", 0.5386, 0.1077, 0.8847], ["O", 0.7326, 0.7586, 0.7423], ["Zn", 0.1624, 0.6811, 0.6545], ["O", 0.6285, 0.2816, 0.9125], ["Hf", 0.4297, 0.1082, 0.6622], ["O", 0.3966, 0.0776, 0.7398], ["O", 0.419, 0.5724, 0.7492], ["Zn", 0.1574, 0.0076, 0.9466], ["O", 0.6584, 0.3364, 0.6322], ["O", 0.9908, 0.0003, 0.6315], ["O", 0.1119, 0.5843, 0.8478], ["O", 0.5678, 0.2375, 0.6912], ["O", 0.1679, 0.5588, 0.6864], ["Hf", 0.455, 0.3039, 0.8256], ["Hf", 0.5074, 0.8501, 0.663], ["O", 0.232, 0.789, 0.9171], ["Zn", 0.7301, 0.212, 0.8249], ["O", 0.4304, 0.6666, 0.9142], ["Hf", 0.768, 0.4562, 0.7662], ["O", 0.885, 0.3494, 0.6873], ["O", 0.1668, 0.8436, 0.6321], ["O", 0.3914, 0.3998, 0.6915], ["O", 0.8257, 0.1862, 0.9642], ["O", 0.8583, 0.6412, 0.8578], ["O", 0.5072, 0.5056, 0.6322], ["O", 0.2595, 0.7661, 0.7373], ["O", 0.6347, 0.8132, 0.7926], ["Hf", 0.8638, 0.0339, 0.6627], ["O", 0.7511, 0.2527, 0.7503], ["Zn", 0.9845, 0.5345, 0.706], ["Zn", 0.568, 0.8309, 0.8293], ["O", 0.4646, 0.7109, 0.6951], ["O", 0.8408, 0.672, 0.6312], ["O", 0.9838, 0.8396, 0.9164]]}, "structure_after_r2scan": {"lattice_angstrom": [[9.228, 5.328, 0.0], [-9.228, 5.328, 0.0], [0.0, 0.0, 45.948]], "sites_fractional": [["Si", 0.0019, 0.5028, 0.5965], ["Si", 0.17, 0.8377, 0.5967], ["Si", 0.0007, 0.0007, 0.596], ["Si", 0.1666, 0.3357, 0.5978], ["Si", 0.3362, 0.6705, 0.5971], ["Si", 0.3351, 0.1699, 0.5957], ["Si", 0.5025, 0.5032, 0.5965], ["Si", 0.6686, 0.836, 0.5972], ["Si", 0.5033, 0.001, 0.5961], ["Si", 0.6663, 0.3353, 0.5956], ["Si", 0.8366, 0.6685, 0.5959], ["Si", 0.8369, 0.1671, 0.5962], ["C", 0.1691, 0.6698, 0.5834], ["C", 0.3366, 0.003, 0.583], ["C", 0.1676, 0.1691, 0.5833], ["C", 0.3342, 0.5022, 0.5838], ["C", 0.5024, 0.8347, 0.5828], ["C", 0.5008, 0.3359, 0.5823], ["C", 0.6689, 0.6697, 0.5833], ["C", 0.8342, 0.0005, 0.5827], ["C", 0.6693, 0.1684, 0.5832], ["C", 0.8345, 0.5009, 0.5824], ["C", 0.0031, 0.8355, 0.5826], ["C", 0.0017, 0.3354, 0.5831], ["Si", 0.167, 0.6671, 0.542], ["Si", 0.3338, 0.0003, 0.5417], ["Si", 0.1667, 0.1673, 0.5419], ["Si", 0.3332, 0.5003, 0.5422], ["Si", 0.5004, 0.8333, 0.5418], ["Si", 0.5001, 0.3338, 0.5415], ["Si", 0.6669, 0.6673, 0.5419], ["Si", 0.8331, 0.9998, 0.5417], ["Si", 0.6672, 0.1669, 0.5418], ["Si", 0.8335, 0.5, 0.5416], ["Si", 0.0006, 0.8335, 0.5416], ["Si", 0.0004, 0.3336, 0.5419], ["C", 0.1667, 0.5, 0.528], ["C", 0.3333, 0.8333, 0.528], ["C", 0.1667, 1.0, 0.528], ["C", 0.3333, 0.3333, 0.528], ["C", 0.5, 0.6667, 0.528], ["C", 0.5, 0.1667, 0.528], ["C", 0.6667, 0.5, 0.528], ["C", 0.8333, 0.8333, 0.528], ["C", 0.6667, 1.0, 0.528], ["C", 0.8333, 0.3333, 0.528], ["C", 0.0, 0.6667, 0.528], ["C", 0.0, 0.1667, 0.528], ["Si", 0.1667, 0.5, 0.4868], ["Si", 0.3333, 0.8333, 0.4868], ["Si", 0.1667, 1.0, 0.4868], ["Si", 0.3333, 0.3333, 0.4868], ["Si", 0.5, 0.6667, 0.4868], ["Si", 0.5, 0.1667, 0.4868], ["Si", 0.6667, 0.5, 0.4868], ["Si", 0.8333, 0.8333, 0.4868], ["Si", 0.6667, 1.0, 0.4868], ["Si", 0.8333, 0.3333, 0.4868], ["Si", 0.0, 0.6667, 0.4868], ["Si", 0.0, 0.1667, 0.4868], ["C", 0.1667, 0.6667, 0.4731], ["C", 0.3333, 0.0, 0.4731], ["C", 0.1667, 0.1667, 0.4731], ["C", 0.3333, 0.5, 0.4731], ["C", 0.5, 0.8333, 0.4731], ["C", 0.5, 0.3333, 0.4731], ["C", 0.6667, 0.6667, 0.4731], ["C", 0.8333, 0.0, 0.4731], ["C", 0.6667, 0.1667, 0.4731], ["C", 0.8333, 0.5, 0.4731], ["C", 0.0, 0.8333, 0.4731], ["C", 0.0, 0.3333, 0.4731], ["Si", 0.1667, 0.6667, 0.432], ["Si", 0.3333, 0.0, 0.432], ["Si", 0.1667, 0.1667, 0.432], ["Si", 0.3333, 0.5, 0.432], ["Si", 0.5, 0.8333, 0.432], ["Si", 0.5, 0.3333, 0.432], ["Si", 0.6667, 0.6667, 0.432], ["Si", 0.8333, 0.0, 0.432], ["Si", 0.6667, 0.1667, 0.432], ["Si", 0.8333, 0.5, 0.432], ["Si", 0.0, 0.8333, 0.432], ["Si", 0.0, 0.3333, 0.432], ["C", 1.0, 0.5, 0.4184], ["C", 0.1667, 0.8333, 0.4184], ["C", 0.0, 0.0, 0.4184], ["C", 0.1667, 0.3333, 0.4184], ["C", 0.3333, 0.6667, 0.4184], ["C", 0.3333, 0.1667, 0.4184], ["C", 0.5, 0.5, 0.4184], ["C", 0.6667, 0.8333, 0.4184], ["C", 0.5, 1.0, 0.4184], ["C", 0.6667, 0.3333, 0.4184], ["C", 0.8333, 0.6667, 0.4184], ["C", 0.8333, 0.1667, 0.4184], ["Si", 1.0, 0.5, 0.3772], ["Si", 0.1667, 0.8333, 0.3772], ["Si", 0.0, 0.0, 0.3772], ["Si", 0.1667, 0.3333, 0.3772], ["Si", 0.3333, 0.6667, 0.3772], ["Si", 0.3333, 0.1667, 0.3772], ["Si", 0.5, 0.5, 0.3772], ["Si", 0.6667, 0.8333, 0.3772], ["Si", 0.5, 1.0, 0.3772], ["Si", 0.6667, 0.3333, 0.3772], ["Si", 0.8333, 0.6667, 0.3772], ["Si", 0.8333, 0.1667, 0.3772], ["C", 0.1667, 0.6667, 0.3635], ["C", 0.3333, 0.0, 0.3635], ["C", 0.1667, 0.1667, 0.3635], ["C", 0.3333, 0.5, 0.3635], ["C", 0.5, 0.8333, 0.3635], ["C", 0.5, 0.3333, 0.3635], ["C", 0.6667, 0.6667, 0.3635], ["C", 0.8333, 0.0, 0.3635], ["C", 0.6667, 0.1667, 0.3635], ["C", 0.8333, 0.5, 0.3635], ["C", 0.0, 0.8333, 0.3635], ["C", 0.0, 0.3333, 0.3635], ["H", 0.1667, 0.6667, 0.3402], ["H", 0.3333, 0.0, 0.3402], ["H", 0.1667, 0.1667, 0.3402], ["H", 0.3333, 0.5, 0.3402], ["H", 0.5, 0.8333, 0.3402], ["H", 0.5, 0.3333, 0.3402], ["H", 0.6667, 0.6667, 0.3402], ["H", 0.8333, 0.0, 0.3402], ["H", 0.6667, 0.1667, 0.3402], ["H", 0.8333, 0.5, 0.3402], ["H", 0.0, 0.8333, 0.3402], ["H", 0.0, 0.3333, 0.3402], ["Si", 0.9956, 0.4964, 0.9996], ["Si", 0.1626, 0.8316, 0.0014], ["Si", 0.996, 0.998, 0.0003], ["Si", 0.163, 0.3283, 0.0012], ["Si", 0.3303, 0.6619, 0.0009], ["Si", 0.3331, 0.1655, 0.9989], ["Si", 0.4974, 0.4978, 0.0003], ["Si", 0.6637, 0.8307, 0.9977], ["Si", 0.4951, 0.9942, 0.9992], ["Si", 0.6663, 0.3321, 0.001], ["Si", 0.8347, 0.6636, 0.9996], ["Si", 0.8302, 0.1648, 0.9999], ["C", 0.1634, 0.6635, 0.0132], ["C", 0.3314, 0.999, 0.0132], ["C", 0.1659, 0.163, 0.0135], ["C", 0.3313, 0.4969, 0.0142], ["C", 0.498, 0.8297, 0.0131], ["C", 0.4984, 0.3313, 0.0132], ["C", 0.6663, 0.6649, 0.0123], ["C", 0.8294, 0.9978, 0.013], ["C", 0.6623, 0.1629, 0.0133], ["C", 0.8322, 0.4978, 0.0141], ["C", 0.9968, 0.8317, 0.0144], ["C", 0.9973, 0.3316, 0.0136], ["Si", 0.1657, 0.6657, 0.0547], ["Si", 0.3331, 0.0003, 0.0546], ["Si", 0.1667, 0.1655, 0.0547], ["Si", 0.3333, 0.4997, 0.055], ["Si", 0.5002, 0.8328, 0.0544], ["Si", 0.4993, 0.3326, 0.0547], ["Si", 0.6668, 0.6667, 0.0541], ["Si", 0.8322, 0.9993, 0.0543], ["Si", 0.6656, 0.1656, 0.0545], ["Si", 0.8333, 0.4998, 0.0549], ["Si", 0.9991, 0.833, 0.055], ["Si", 0.9993, 0.3332, 0.0547], ["C", 0.1667, 0.5, 0.0684], ["C", 0.3333, 0.8333, 0.0684], ["C", 0.1667, 1.0, 0.0684], ["C", 0.3333, 0.3333, 0.0684], ["C", 0.5, 0.6667, 0.0684], ["C", 0.5, 0.1667, 0.0684], ["C", 0.6667, 0.5, 0.0684], ["C", 0.8333, 0.8333, 0.0684], ["C", 0.6667, 1.0, 0.0684], ["C", 0.8333, 0.3333, 0.0684], ["C", 0.0, 0.6667, 0.0684], ["C", 0.0, 0.1667, 0.0684], ["Si", 0.1667, 0.5, 0.1096], ["Si", 0.3333, 0.8333, 0.1096], ["Si", 0.1667, 1.0, 0.1096], ["Si", 0.3333, 0.3333, 0.1096], ["Si", 0.5, 0.6667, 0.1096], ["Si", 0.5, 0.1667, 0.1096], ["Si", 0.6667, 0.5, 0.1096], ["Si", 0.8333, 0.8333, 0.1096], ["Si", 0.6667, 1.0, 0.1096], ["Si", 0.8333, 0.3333, 0.1096], ["Si", 0.0, 0.6667, 0.1096], ["Si", 0.0, 0.1667, 0.1096], ["C", 0.1667, 0.6667, 0.1233], ["C", 0.3333, 0.0, 0.1233], ["C", 0.1667, 0.1667, 0.1233], ["C", 0.3333, 0.5, 0.1233], ["C", 0.5, 0.8333, 0.1233], ["C", 0.5, 0.3333, 0.1233], ["C", 0.6667, 0.6667, 0.1233], ["C", 0.8333, 0.0, 0.1233], ["C", 0.6667, 0.1667, 0.1233], ["C", 0.8333, 0.5, 0.1233], ["C", 0.0, 0.8333, 0.1233], ["C", 0.0, 0.3333, 0.1233], ["Si", 0.1667, 0.6667, 0.1644], ["Si", 0.3333, 0.0, 0.1644], ["Si", 0.1667, 0.1667, 0.1644], ["Si", 0.3333, 0.5, 0.1644], ["Si", 0.5, 0.8333, 0.1644], ["Si", 0.5, 0.3333, 0.1644], ["Si", 0.6667, 0.6667, 0.1644], ["Si", 0.8333, 0.0, 0.1644], ["Si", 0.6667, 0.1667, 0.1644], ["Si", 0.8333, 0.5, 0.1644], ["Si", 0.0, 0.8333, 0.1644], ["Si", 0.0, 0.3333, 0.1644], ["C", 1.0, 0.5, 0.178], ["C", 0.1667, 0.8333, 0.178], ["C", 0.0, 0.0, 0.178], ["C", 0.1667, 0.3333, 0.178], ["C", 0.3333, 0.6667, 0.178], ["C", 0.3333, 0.1667, 0.178], ["C", 0.5, 0.5, 0.178], ["C", 0.6667, 0.8333, 0.178], ["C", 0.5, 1.0, 0.178], ["C", 0.6667, 0.3333, 0.178], ["C", 0.8333, 0.6667, 0.178], ["C", 0.8333, 0.1667, 0.178], ["Si", 1.0, 0.5, 0.2192], ["Si", 0.1667, 0.8333, 0.2192], ["Si", 0.0, 0.0, 0.2192], ["Si", 0.1667, 0.3333, 0.2192], ["Si", 0.3333, 0.6667, 0.2192], ["Si", 0.3333, 0.1667, 0.2192], ["Si", 0.5, 0.5, 0.2192], ["Si", 0.6667, 0.8333, 0.2192], ["Si", 0.5, 1.0, 0.2192], ["Si", 0.6667, 0.3333, 0.2192], ["Si", 0.8333, 0.6667, 0.2192], ["Si", 0.8333, 0.1667, 0.2192], ["C", 0.1667, 0.6667, 0.2329], ["C", 0.3333, 0.0, 0.2329], ["C", 0.1667, 0.1667, 0.2329], ["C", 0.3333, 0.5, 0.2329], ["C", 0.5, 0.8333, 0.2329], ["C", 0.5, 0.3333, 0.2329], ["C", 0.6667, 0.6667, 0.2329], ["C", 0.8333, 0.0, 0.2329], ["C", 0.6667, 0.1667, 0.2329], ["C", 0.8333, 0.5, 0.2329], ["C", 0.0, 0.8333, 0.2329], ["C", 0.0, 0.3333, 0.2329], ["H", 0.1667, 0.6667, 0.2562], ["H", 0.3333, 0.0, 0.2562], ["H", 0.1667, 0.1667, 0.2562], ["H", 0.3333, 0.5, 0.2562], ["H", 0.5, 0.8333, 0.2562], ["H", 0.5, 0.3333, 0.2562], ["H", 0.6667, 0.6667, 0.2562], ["H", 0.8333, 0.0, 0.2562], ["H", 0.6667, 0.1667, 0.2562], ["H", 0.8333, 0.5, 0.2562], ["H", 0.0, 0.8333, 0.2562], ["H", 0.0, 0.3333, 0.2562], ["Hf", 0.2262, 0.8797, 0.7171], ["Zn", 0.6762, 0.5135, 0.6516], ["Zn", 0.7092, 0.17, 0.7057], ["O", 0.2619, 0.0594, 0.6911], ["Hf", 0.4205, 0.8209, 0.9336], ["O", 0.356, 0.8752, 0.6806], ["Zn", 0.5441, 0.1276, 0.7653], ["Hf", 0.5167, 0.5827, 0.8837], ["Hf", 0.9624, 0.2722, 0.7722], ["Zn", 0.7825, 0.9066, 0.7668], ["O", 0.9922, 0.9941, 0.9646], ["O", 0.902, 0.566, 0.7358], ["O", 0.1682, 0.3359, 0.6337], ["O", 0.1477, 0.3425, 0.8007], ["O", 0.5523, 0.4547, 0.8542], ["O", 0.6974, 0.7829, 0.8849], ["Zn", 0.0651, 0.0873, 0.7242], ["O", 0.5691, 0.954, 0.9042], ["O", 0.6514, 0.9985, 0.8473], ["O", 0.4803, 0.9757, 0.964], ["O", 0.1189, 0.4495, 0.9151], ["O", 0.6669, 0.8469, 0.6335], ["O", 0.3408, 0.1748, 0.6318], ["O", 0.709, 0.5571, 0.6916], ["Zn", 0.9341, 0.5412, 0.8271], ["O", 0.5849, 0.2171, 0.8022], ["Hf", 0.0629, 0.161, 0.8321], ["O", 0.2491, 0.2061, 0.7437], ["Zn", 0.336, 0.3453, 0.6519], ["O", 0.4273, 0.6296, 0.8483], ["O", 0.3708, 0.3775, 0.911], ["O", 0.0493, 0.7241, 0.688], ["O", 0.4846, 0.4834, 0.9643], ["Zn", 0.9992, 0.8251, 0.6532], ["Hf", 0.2824, 0.5776, 0.7235], ["O", 0.1531, 0.8303, 0.9657], ["Hf", 0.0141, 0.4096, 0.8777], ["O", 0.7503, 0.5592, 0.7922], ["Zn", 0.0723, 0.339, 0.6715], ["O", 0.6708, 0.3394, 0.9648], ["O", 0.3432, 0.6865, 0.633], ["Hf", 0.7601, 0.9986, 0.8817], ["O", 0.8213, 0.3456, 0.8538], ["Hf", 0.8732, 0.7262, 0.714], ["O", 0.8842, 0.1414, 0.8101], ["O", 0.6618, 0.8274, 0.9619], ["O", 0.442, 0.4216, 0.7989], ["Hf", 0.7082, 0.4285, 0.876], ["O", 0.5744, 0.3718, 0.7473], ["O", 0.852, 0.2016, 0.9004], ["Hf", 0.282, 0.4684, 0.9369], ["Hf", 0.8204, 0.3113, 0.9364], ["Hf", 0.5954, 0.593, 0.7764], ["O", 0.5293, 0.2149, 0.8604], ["Hf", 0.0285, 0.6791, 0.9335], ["O", 0.1174, 0.3132, 0.8603], ["Zn", 0.8231, 0.3307, 0.648], ["O", 0.9809, 0.4957, 0.963], ["O", 0.0025, 0.5031, 0.6322], ["O", 0.9354, 0.0002, 0.8612], ["O", 0.1164, 0.4042, 0.7441], ["O", 0.9016, 0.4935, 0.9069], ["Hf", 0.4139, 0.2378, 0.7189], ["O", 0.6792, 0.9946, 0.6835], ["Hf", 0.5178, 0.3546, 0.9363], ["Zn", 0.5439, 0.5653, 0.7042], ["O", 0.8513, 0.6653, 0.9638], ["O", 0.9078, 0.4113, 0.7934], ["Zn", 0.2816, 0.3562, 0.7695], ["O", 0.8439, 0.1651, 0.6322], ["Zn", 0.8971, 0.7993, 0.8754], ["O", 0.5033, 0.9966, 0.6321], ["O", 0.2438, 0.1508, 0.827], ["O", 0.8717, 0.8557, 0.6824], ["Zn", 0.2402, 0.5011, 0.8305], ["O", 0.164, 0.3251, 0.9662], ["O", 0.3403, 0.1697, 0.9616], ["O", 0.0558, 0.8936, 0.7325], ["O", 0.6488, 0.5229, 0.909], ["O", 0.9245, 0.0823, 0.7538], ["O", 0.0178, 0.1538, 0.6879], ["Zn", 0.824, 0.8183, 0.9453], ["O", 0.3263, 0.6502, 0.9648], ["Zn", 0.5421, 0.0922, 0.8858], ["O", 0.7335, 0.7293, 0.7435], ["Zn", 0.1633, 0.669, 0.6546], ["O", 0.6293, 0.2669, 0.9132], ["Hf", 0.4024, 0.0694, 0.6607], ["O", 0.3975, 0.0437, 0.7389], ["O", 0.4297, 0.545, 0.7468], ["Zn", 0.157, 0.0013, 0.9468], ["O", 0.6622, 0.3362, 0.6316], ["O", 0.9905, 0.9922, 0.6315], ["O", 0.1084, 0.5603, 0.8467], ["O", 0.5503, 0.198, 0.6887], ["O", 0.1632, 0.5337, 0.6866], ["Hf", 0.4544, 0.2776, 0.8257], ["Hf", 0.5043, 0.8261, 0.6629], ["O", 0.2304, 0.773, 0.9175], ["Zn", 0.7337, 0.1889, 0.8244], ["O", 0.4295, 0.6526, 0.9139], ["Hf", 0.7719, 0.4294, 0.7646], ["O", 0.8776, 0.3268, 0.6867], ["O", 0.1761, 0.8466, 0.6328], ["O", 0.3885, 0.3713, 0.6916], ["O", 0.8269, 0.1784, 0.9645], ["O", 0.8585, 0.6216, 0.857], ["O", 0.5061, 0.5018, 0.6321], ["O", 0.255, 0.7301, 0.7378], ["O", 0.6349, 0.7829, 0.7942], ["Hf", 0.8601, 0.0162, 0.6625], ["O", 0.752, 0.2256, 0.7497], ["Zn", 0.9794, 0.5151, 0.7033], ["Zn", 0.5671, 0.8063, 0.8307], ["O", 0.462, 0.6828, 0.6941], ["O", 0.8416, 0.6677, 0.6312], ["O", 0.9801, 0.8279, 0.9162]]}, "definitions": "The barrier for holes is the channel's valence edge less the insulator's, and that for electrons is the insulator's conduction edge less the channel's. By our own rule, the glass's valence edge passes over one filled level for every 20 anions, which in oxides usually puts it 0.2 to 0.7 eV under the highest, and with nitrogen can put it further. Its conduction edge passes over up to as many empty levels that are spread over fewer than ten atoms.", "run_times": ["r²SCAN and HSE06 on the channel's crystal (8 atoms): 8 s on 16 vCPUs (Intel Xeon).", "melt, quench and vibrations of the glass with PET-MAD, 6 runs (115 atoms): 2,592 to 3,859 s each on 4 vCPUs (AMD EPYC).", "r²SCAN relaxation of the glass in the DFT code, 6 runs (115 atoms): 152 to 586 s each on 16 vCPUs (AMD EPYC, Intel Xeon).", "levels of the glass in the DFT code, once with HSE06 and twice with dielectric-dependent PBE0, 6 runs (115 atoms): 566 to 1,072 s each on 16 vCPUs (AMD EPYC, Intel Xeon).", "melt and quench of the insulator on the channel with PET-MAD, 10 runs (285 atoms): 854 to 1,776 s each on 16 vCPUs (AMD EPYC, Intel Xeon).", "r²SCAN relaxation of the stack in the DFT code, 10 runs (381 atoms): 291 to 664 s each on 16 vCPUs (Intel Xeon)."]}